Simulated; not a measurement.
{"formula": "Mg3Pd4Sn2", "space_group": "P-3m1", "property": "Mössbauer parameters", "of": {"nucleus": "119Sn"}, "method": {"name": "r²SCAN", "program": "dft", "known_error": "In our tests its isomer shifts missed 27 measured ones by 0.12 mm/s on average, and its splittings were typically a quarter off, and too large for tin(II)."}, "notes": ["The parameters are for atoms at rest. Velocities are for the γ ray of 23.87 keV. The splitting has the sign of eQVzz, for the excited level's tabulated quadrupole moment Q of −132 mb (Stone, IAEA, INDC(NDS)-0833, 2021).", "The isomer shift is against CaSnO₃ or SnO₂, from the density at the nucleus by a straight line that is fitted to the measured shifts of 27 sites. How well it ranks similar crystals hasn't been tested.", "Spin–orbit coupling is left out, which can move the gradients at and beside Sn. In our tests it moved some heavy elements' by next to nothing, and Bi's in Bi₂Se₃ by over half."], "values": {"sites": {"Sn": {"isomer_shift_mm_per_s": 1.56, "quadrupole_splitting_mm_per_s": -0.21, "Vzz_1e21_V_per_m2": 2.5, "asymmetry": 0, "Vzz_axis": "along c (towards a neighbouring Pd)"}}}, "structure": {"cell": {"a": 4.531, "c": 8.652}, "sites": [["Mg", "1a", 0, 0, 0], ["Mg", "2d", "1/3", "2/3", 0.4241], ["Pd", "2c", 0, 0, 0.3349], ["Pd", "2d", "1/3", "2/3", 0.1059], ["Sn", "2d", "1/3", "2/3", 0.7851]], "relaxed_in": "r²SCAN", "starting_structure": "a calculated one from the Alexandria database"}, "ground_state": {"method": "r²SCAN", "program": "dft", "energy_above_hull_meV_per_atom": 48, "magnetic_order": "none"}, "notes_on_the_results": {"notes": ["By Löwdin's projections, Sn's valence shell holds 1.50 s and 3.36 p electrons, of which the p orbital along the axis of Vzz holds 1.13 electrons, and the two across it 1.11 each on average. These counts move charge from anions to cations, so they compare only between sites with like neighbours, and to about 0.03 electron. In our tests an imbalance of under 0.2 electron followed the gradient poorly. In a few test crystals an s electron was worth about +3.6 mm/s of shift, and a p electron −0.4."]}, "run_times": {"this_property": ["r²SCAN single point with electric field gradients, 2 runs (9 atoms): 9 s (1,536 k-points) and 14 s (3,087 k-points) on 16 vCPUs (AMD EPYC).", "r²SCAN single point (9 atoms, 726 k-points): 24 s on 4 vCPUs (AMD EPYC).", "Together these used 7.7 vCPU-minutes."]}}